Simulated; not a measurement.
{"film": "amorphous Ga–Zn oxide (Ga:Zn = 5:1)", "defect": "one added H", "method": "Plane-wave PAW DFT in VASP 6.6.1, with the potentials In_d, Ga_d_GW, Zn, O and H, at 450 eV, in a periodic amorphous cell of about 72 metal atoms, made self-consistent at the one k-point (¼, ¼, ¼). Each run begins with a rough one in PBEsol, which in a charged cell gives a BRMIX warning, as it starts from neutral atoms. Every run is a single point at a structure that r²SCAN relaxed in our DFT code, in a cell that a learned potential had quenched. A defect's structure is a minimum from a search about one site. It needn't be the lowest there, nor its charge the stable one. The cell has one defect for about 100 O, and a uniform background cancels any charge. Its O are matched to the perfect film's by the least movement, which also names any vacant site, and a distance from the defect is from the nearest of that site and its H. r²SCAN and LAK are meta-GGAs, and HSE06 is a screened hybrid. A shift is a core electron's binding energy, as XPS sees it, less its element's mean in the perfect cell. An initial-state shift has no hole, and is that of the depth of r²SCAN's 1s level, for the metals too. A shift with the hole comes from the cost in total energy of taking an electron from one atom's O 1s, In 3d, Ga 2p or Zn 2p shell and out of the cell, while the valence electrons relax, without spin, and the atoms and the other core electrons are held. That cost less the 1s level's depth is set against its mean over eight O, or two atoms of that metal, drawn at random from the perfect cell, and the difference is added to the initial-state shift. A defect's cell is aligned with the perfect one on the levels of the half of the atoms that lie furthest from the defect. The atoms described are any hydroxyl's O, the nearest metal to any H on metal and, where electrons are trapped, the nearby metal or pair of metals whose spheres gain most s electrons in r²SCAN. Beside an H, those must also match the metals that hold the electrons in our DFT code. If that leaves no O or no metal, the most changed one is added, which is that within 4 Å whose 1s level the defect moves most, up or down. In, Ga and Zn count as bonded to O within 2.65, 2.35 and 2.5 Å, and to H within 2.45, 2.2 and 2.25, and H to O within 1.3.", "film's_making": "The film is modelled by 8 cubic, periodic and stoichiometric cells of 174 atoms, with no surface and no hydrogen of their own. A learned potential cooled each from a melt, at 10 K/ps from 1,900 to 700 K, at no pressure. r²SCAN relaxed the cells to zero pressure, though a cube keeps a shear stress of about 1 GPa, and aged them: it put a vacancy (neutral, and +2) or a proton at each O, or a hydride beside each metal atom, relaxed, undid that and relaxed again, and kept any form that was over 0.04 eV lower with no O–O or metal–metal bond. A wider search can still find lower ones. A sputtered or ALD film isn't made so, and its structure may differ.", "known_errors": "An initial-state shift can have the wrong sign beside a defect: in our first 450 or so defects, r²SCAN's hole added 0.4 to 1.0 eV at a hydroxyl, and took 0.3 to 1.0 eV from a metal with trapped electrons, 0.2 ± 0.1 from a hydride's metal and 0.1 ± 0.2 from an O beside a vacancy. Beside a charged defect that was alone, with no free carriers, the shifts would be roughly 0.2 eV higher for each positive charge and lower for each negative one, which can be 100% of them, and that isn't added. The few drawn atoms leave the zero of the shifts with a hole unsure by about 0.04 eV, or 8% of a shift of 0.5 eV. In five defects' cells, a cutoff of 600 eV or four k-points moved r²SCAN's shifts by at most 0.01 eV, or 2% of their mean size. Between gases, such shifts were within about 5% of those of PySCF with all electrons, though each metal had only two or three gases. No larger cell was tried, and no second code has repeated a film.", "lab_check": "Against hydroxyls' measured O 1s shifts in eight crystalline hydroxides and oxyhydroxides, r²SCAN's were 14% (0.16 eV) off on average, mostly too small, which passes our bar of 25%. LAK's and HSE06's were 12% off. In amorphous InGaZnO₄, ZnGa₂O₄ and ZnAl₂O₄, seven separations of O 1s from a metal's line, less the same in that metal's own oxide, were 92% (0.23 eV) off in r²SCAN, which misses that bar, though the sources themselves scatter by 0.1 to 0.3 eV. The shifts of metal–metal bonds in GaSe and InSe had the right sign and were 33% too small, but are too few for a test. No shift at a vacancy or a hydride was checked.", "series": "XPS shifts: added H atoms in amorphous Ga–Zn oxide (Ga:Zn = 5:1)", "cell": {"name": "cell 7, site 72", "atoms_with_no_defect": "Ga60 Zn12 O102", "side_Å": 12.86, "film's_density_g/cm³": 5.2}, "charge": "−1", "hydrogen_is": "H on metal", "atoms_within_4_Å_of_the_defect_or_described_below,_by_their_numbers_in_this_cell,_xyz_in_Å": "H 174: 0.00 0.00 0.00; Ga 0: -1.11 -0.20 1.06; O 153: 0.31 2.10 -1.06; Ga 17: 0.31 0.70 -2.26; O 164: 1.55 -0.55 -1.73; O 139: 0.05 -0.92 2.44; Ga 14: 1.06 -2.17 -1.00; O 72: -0.75 -2.40 -0.77; O 168: -2.59 -0.53 -0.20; O 170: -1.69 1.35 1.84; Ga 28: -1.97 -1.38 -1.74; O 131: 2.40 1.36 1.31; Ga 18: 2.04 2.26 -0.29; O 75: 1.66 -2.49 0.72; O 100: -1.20 -0.12 -2.83; Zn 63: 1.68 0.07 2.81; Ga 37: 0.60 -2.65 2.27; O 154: -2.68 -1.16 2.28; Ga 22: -0.83 3.54 -1.04; Zn 61: 3.78 -0.27 -0.99; O 113: 3.37 1.58 -1.35", "about_this_form": ["This form came from a search for H on metal, which usually isn't the lowest at this charge: in r²SCAN a hydroxyl beside a metal–metal bond is often lower."], "atoms": [{"line": "O 1s of atom 168", "is": "the most changed O within 4 Å", "neighbours_(and_how_many_O_each_metal_has)": "Ga at 1.87 Å (4 O), Ga at 1.88 Å (5 O), Ga at 1.98 Å (4 O)", "from_the_defect_Å": 2.66, "in_the_perfect_film": "Ga at 1.87 Å (4 O), Ga at 1.89 Å (4 O), Ga at 1.98 Å (5 O)", "moved_from_there_Å": 0.15, "initial-state_shift_in_r²SCAN_eV": -0.5, "of_which_the_change_from_the_perfect_film_eV": -0.46, "shift_with_the_hole_eV": {"r²SCAN": -0.6, "LAK": -0.6, "HSE06": -0.61}}, {"line": "Ga 2p of atom 0", "is": "the nearest metal to an H on metal", "neighbours": "O at 1.83, 1.94, 1.98 and 2.20 Å; H at 1.55 Å; nearest metal Ga at 3.00 Å", "from_the_defect_Å": 1.55, "in_the_perfect_film": "O at 1.80, 1.81, 1.87 and 1.94 Å; nearest metal Ga at 2.82 Å", "moved_from_there_Å": 0.28, "initial-state_shift_in_r²SCAN_eV": -0.62, "of_which_the_change_from_the_perfect_film_eV": -0.56, "shift_with_the_hole_eV": {"r²SCAN": -0.73, "LAK": -0.76, "HSE06": -0.77}}], "other_atoms_within_4_Å": {"columns": "the atom (and its neighbours), its distance from the defect in Å, its initial-state shift in r²SCAN, and the change in that from the perfect film, in eV", "rows": ["O 153 (Ga3) 2.37 0.46 -0.25", "Ga 17 (4 O) 2.39 -0.21 -0.24", "O 164 (Ga2Zn2, was Ga2Zn) 2.39 -0.30 -0.01", "O 139 (Ga2Zn) 2.61 -0.54 -0.29", "Ga 14 (4 O) 2.62 -0.53 0.07", "O 72 (Ga3) 2.63 -0.37 -0.02", "O 170 (Ga2Zn) 2.84 -0.62 -0.20", "Ga 28 (4 O) 2.97 -0.27 -0.11", "O 131 (Ga2Zn) 3.05 -0.01 -0.16", "Ga 18 (4 O) 3.06 -0.29 -0.04", "O 75 (Ga3) 3.08 -0.10 0.07", "O 100 (Ga2Zn) 3.08 -0.01 -0.11", "Zn 63 (5 O, was 4 O) 3.28 -0.09 -0.13", "Ga 37 (4 O, was 5 O) 3.54 -0.46 -0.52", "O 154 (Ga3Zn) 3.70 0.07 -0.09", "Ga 22 (4 O) 3.79 0.19 -0.17", "Zn 61 (5 O, was 4 O) 3.92 -0.07 0.20", "O 113 (GaZn2) 3.96 -0.38 0.04"]}, "initial-state_shifts_in_r²SCAN_of_the_cell's_102_O": {"mean_change_from_the_perfect_film_of_the_11_within_4_Å_eV": -0.14, "greatest_eV": {"here": 0.84, "at_the_same_sites_in_the_perfect_film": 0.88}, "number_over_+0.8_eV": {"here": 3, "at_the_same_sites_in_the_perfect_film": 3}}, "rough_addition_to_the_shifts_beside_the_defect_if_it_were_alone,_with_no_background_or_free_carriers,_as_a_point_charge_in_the_film's_calculated_static_permittivity_eV": -0.24, "mean_seconds_for_one_hole_on_16_vCPUs,_with_the_last_two_starting_from_r²SCAN's_orbitals": {"the start in PBEsol": 250, "r²SCAN": 355, "LAK": 347, "HSE06": 2921}, "run_times": ["r²SCAN ground state, with core levels and field gradients, in VASP, 2 runs (174 to 175 atoms): 431 to 826 s each on 16 vCPUs (AMD EPYC, Intel Xeon).", "single points with a core hole in r²SCAN, then LAK, then HSE06, in VASP, 2 runs (175 atoms): 3,856 to 3,892 s each on 16 vCPUs (AMD EPYC).", "LAK ground state, with core levels and field gradients, in VASP (175 atoms): 724 s on 16 vCPUs (AMD EPYC).", "HSE06 ground state, with core levels and field gradients, in VASP (175 atoms): 3,562 s on 16 vCPUs (Intel Xeon)."]}